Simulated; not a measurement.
{"formula": "HoCrO3", "space_group": "Pnma", "property": "infrared spectrum", "method": {"name": "r²SCAN+U (U = 1 eV on Cr), from the harmonic vibrations at Γ and the Born charges, with those charges from Berry phases, and with the electronic permittivity in HSE06", "program": "our DFT code", "known_error": "In our tests of r²SCAN on 200 measured infrared and Raman lines of 41 crystals, half of the frequencies were within 1.6% and nine in ten within 7%, soft ones worst, but no intensity was compared with a measurement; none of those tests used our PAW files with 4f in the core or was on a magnet."}, "notes": ["By symmetry, the optical modes are 7Ag + 5B1g + 7B2g + 5B3g, seen in Raman spectra alone; 9B1u + 7B2u + 9B3u, seen in infrared spectra alone; and 8Au, seen in neither.", "The lines are at their harmonic, transverse frequencies. Stability away from Γ wasn't calculated. Intensities are areas, averaged over directions and for a mole of the formula as it's written. A relative one has the largest as 100, and is null where symmetry forbids the line. Brackets give the direction of the field that is absorbed. Only the main shares of the kinetic energy are given.", "The remaining notes are on the crystal's structure and ground state.", "Ho is calculated as trivalent, with its 4f electrons held in the core, so their moment and levels are left out. Its PAW file is pslibrary's, regenerated with an added f projector that was set by agreement with VASP.", "In our tests on oxides, the gap in r²SCAN with a U missed measured ones by 0.5 eV on average, and was about as often too wide as too narrow.", "r²SCAN+U can choose the wrong magnetic order, or give one to a crystal that really has none."], "caution": "Some of these results are doubtful; see the notes after them.", "values": {"infrared_active_lines": 25, "strongest_line_cm-1": 476, "its_intensity_km_per_mol": 624, "total_intensity_km_per_mol": 4328, "highest_polar_longitudinal_frequency_cm-1": 730, "lines": [{"frequency_cm-1": 87, "symmetry": "Au", "relative_intensity": null, "raman_active": false, "kinetic_energy": "Ho 86%"}, {"frequency_cm-1": 110, "symmetry": "B2g", "relative_intensity": null, "raman_active": true, "kinetic_energy": "Ho 97%"}, {"frequency_cm-1": 114, "symmetry": "Ag", "relative_intensity": null, "raman_active": true, "kinetic_energy": "Ho 97%"}, {"frequency_cm-1": 121, "symmetry": "B3u (∥ a)", "relative_intensity": 0, "raman_active": false, "kinetic_energy": "Ho 87%"}, {"frequency_cm-1": 127, "symmetry": "B3g", "relative_intensity": null, "raman_active": true, "kinetic_energy": "Ho 96%"}, {"frequency_cm-1": 136, "symmetry": "B1u (∥ c)", "relative_intensity": 0, "raman_active": false, "kinetic_energy": "Ho 87%"}, {"frequency_cm-1": 140, "symmetry": "Ag", "relative_intensity": null, "raman_active": true, "kinetic_energy": "Ho 92%"}, {"frequency_cm-1": 143, "symmetry": "B1g", "relative_intensity": null, "raman_active": true, "kinetic_energy": "Ho 84%, O 16%"}, {"frequency_cm-1": 166, "symmetry": "B2g", "relative_intensity": null, "raman_active": true, "kinetic_energy": "Ho 99%"}, {"frequency_cm-1": 173, "symmetry": "B2u (∥ b)", "relative_intensity": 33, "raman_active": false, "kinetic_energy": "O 45%, Ho 30%, Cr 25%"}, {"frequency_cm-1": 184, "symmetry": "B1u (∥ c)", "relative_intensity": 35, "raman_active": false, "kinetic_energy": "Ho 35%, O 34%, Cr 32%"}, {"frequency_cm-1": 187, "symmetry": "Au", "relative_intensity": null, "raman_active": false, "kinetic_energy": "Cr 45%, O 43%"}, {"frequency_cm-1": 207, "symmetry": "B2u (∥ b)", "relative_intensity": 0, "raman_active": false, "kinetic_energy": "Cr 70%, O 25%"}, {"frequency_cm-1": 213, "symmetry": "B3u (∥ a)", "relative_intensity": 21, "raman_active": false, "kinetic_energy": "Cr 41%, Ho 37%, O 22%"}, {"frequency_cm-1": 257, "symmetry": "Au", "relative_intensity": null, "raman_active": false, "kinetic_energy": "Cr 83%, O 16%"}, {"frequency_cm-1": 260, "symmetry": "B1g", "relative_intensity": null, "raman_active": true, "kinetic_energy": "O 91%"}, {"frequency_cm-1": 278, "symmetry": "Ag", "relative_intensity": null, "raman_active": true, "kinetic_energy": "O 92%"}, {"frequency_cm-1": 289, "symmetry": "B3u (∥ a)", "relative_intensity": 5, "raman_active": false, "kinetic_energy": "Cr 60%, O 40%"}, {"frequency_cm-1": 301, "symmetry": "Au", "relative_intensity": null, "raman_active": false, "kinetic_energy": "O 74%, Cr 26%"}, {"frequency_cm-1": 323, "symmetry": "B3u (∥ a)", "relative_intensity": 0, "raman_active": false, "kinetic_energy": "O 57%, Cr 35%"}, {"frequency_cm-1": 326, "symmetry": "B3g", "relative_intensity": null, "raman_active": true, "kinetic_energy": "O 96%"}, {"frequency_cm-1": 328, "symmetry": "B2g", "relative_intensity": null, "raman_active": true, "kinetic_energy": "O 99%"}, {"frequency_cm-1": 332, "symmetry": "B1u (∥ c)", "relative_intensity": 5, "raman_active": false, "kinetic_energy": "Cr 71%, O 21%"}, {"frequency_cm-1": 337, "symmetry": "B1u (∥ c)", "relative_intensity": 21, "raman_active": false, "kinetic_energy": "O 78%, Cr 21%"}, {"frequency_cm-1": 347, "symmetry": "Ag", "relative_intensity": null, "raman_active": true, "kinetic_energy": "O 99%"}, {"frequency_cm-1": 354, "symmetry": "B2u (∥ b)", "relative_intensity": 31, "raman_active": false, "kinetic_energy": "Cr 59%, O 40%"}, {"frequency_cm-1": 369, "symmetry": "B2u (∥ b)", "relative_intensity": 2, "raman_active": false, "kinetic_energy": "Cr 82%, O 17%"}, {"frequency_cm-1": 373, "symmetry": "Au", "relative_intensity": null, "raman_active": false, "kinetic_energy": "Cr 93%"}, {"frequency_cm-1": 377, "symmetry": "B1u (∥ c)", "relative_intensity": 6, "raman_active": false, "kinetic_energy": "Cr 59%, O 38%"}, {"frequency_cm-1": 382, "symmetry": "B3u (∥ a)", "relative_intensity": 4, "raman_active": false, "kinetic_energy": "O 56%, Cr 40%"}, {"frequency_cm-1": 384, "symmetry": "B2g", "relative_intensity": null, "raman_active": true, "kinetic_energy": "O 99%"}, {"frequency_cm-1": 406, "symmetry": "B1g", "relative_intensity": null, "raman_active": true, "kinetic_energy": "O 95%"}, {"frequency_cm-1": 409, "symmetry": "B3u (∥ a)", "relative_intensity": 99, "raman_active": false, "kinetic_energy": "O 55%, Cr 44%"}, {"frequency_cm-1": 429, "symmetry": "B1u (∥ c)", "relative_intensity": 20, "raman_active": false, "kinetic_energy": "Cr 58%, O 41%", "motion": "stretches Cr–O"}, {"frequency_cm-1": 432, "symmetry": "Ag", "relative_intensity": null, "raman_active": true, "kinetic_energy": "O 98%"}, {"frequency_cm-1": 437, "symmetry": "Au", "relative_intensity": null, "raman_active": false, "kinetic_energy": "O 77%, Cr 22%"}, {"frequency_cm-1": 455, "symmetry": "B2u (∥ b)", "relative_intensity": 73, "raman_active": false, "kinetic_energy": "O 79%, Cr 20%"}, {"frequency_cm-1": 476, "symmetry": "B1u (∥ c)", "relative_intensity": 100, "raman_active": false, "kinetic_energy": "O 76%, Cr 23%", "motion": "stretches Cr–O"}, {"frequency_cm-1": 484, "symmetry": "B3g", "relative_intensity": null, "raman_active": true, "kinetic_energy": "O 100%"}, {"frequency_cm-1": 496, "symmetry": "B3u (∥ a)", "relative_intensity": 53, "raman_active": false, "kinetic_energy": "O 80%, Cr 20%", "motion": "stretches Cr–O"}, {"frequency_cm-1": 497, "symmetry": "Ag", "relative_intensity": null, "raman_active": true, "kinetic_energy": "O 100%"}, {"frequency_cm-1": 504, "symmetry": "B2g", "relative_intensity": null, "raman_active": true, "kinetic_energy": "O 99%"}, {"frequency_cm-1": 530, "symmetry": "B2u (∥ b)", "relative_intensity": 0, "raman_active": false, "kinetic_energy": "O 88%", "motion": "stretches Cr–O"}, {"frequency_cm-1": 534, "symmetry": "B1u (∥ c)", "relative_intensity": 1, "raman_active": false, "kinetic_energy": "O 97%"}, {"frequency_cm-1": 542, "symmetry": "Au", "relative_intensity": null, "raman_active": false, "kinetic_energy": "O 86%", "motion": "stretches Cr–O"}, {"frequency_cm-1": 549, "symmetry": "B3u (∥ a)", "relative_intensity": 52, "raman_active": false, "kinetic_energy": "O 93%", "motion": "stretches Cr–O"}, {"frequency_cm-1": 551, "symmetry": "B2g", "relative_intensity": null, "raman_active": true, "kinetic_energy": "O 100%"}, {"frequency_cm-1": 561, "symmetry": "Au", "relative_intensity": null, "raman_active": false, "kinetic_energy": "O 88%", "motion": "stretches Cr–O"}, {"frequency_cm-1": 562, "symmetry": "B1g", "relative_intensity": null, "raman_active": true, "kinetic_energy": "O 100%", "motion": "stretches Cr–O"}, {"frequency_cm-1": 564, "symmetry": "B2u (∥ b)", "relative_intensity": 78, "raman_active": false, "kinetic_energy": "O 89%", "motion": "stretches Cr–O"}, {"frequency_cm-1": 571, "symmetry": "Ag", "relative_intensity": null, "raman_active": true, "kinetic_energy": "O 100%", "motion": "stretches Cr–O"}, {"frequency_cm-1": 572, "symmetry": "B3g", "relative_intensity": null, "raman_active": true, "kinetic_energy": "O 100%", "motion": "stretches Cr–O"}, {"frequency_cm-1": 572, "symmetry": "B3u (∥ a)", "relative_intensity": 12, "raman_active": false, "kinetic_energy": "O 76%, Cr 23%"}, {"frequency_cm-1": 573, "symmetry": "B1u (∥ c)", "relative_intensity": 42, "raman_active": false, "kinetic_energy": "O 94%", "motion": "stretches Cr–O"}, {"frequency_cm-1": 678, "symmetry": "B1g", "relative_intensity": null, "raman_active": true, "kinetic_energy": "O 99%", "motion": "stretches Cr–O"}, {"frequency_cm-1": 688, "symmetry": "B2g", "relative_intensity": null, "raman_active": true, "kinetic_energy": "O 100%", "motion": "stretches Cr–O"}, {"frequency_cm-1": 707, "symmetry": "B3g", "relative_intensity": null, "raman_active": true, "kinetic_energy": "O 100%", "motion": "stretches Cr–O"}]}, "structure": {"cell": {"a": 5.524, "b": 7.515, "c": 5.211}, "sites": [["Ho", "4c", 0.0696, 0.25, 0.4807], ["Cr", "4a", 0, 0, 0], ["O", "4c", 0.462, 0.25, 0.6103], ["O", "8d", 0.1972, 0.556, 0.692]], "relaxed_in": "r²SCAN+U (U = 1 eV on Cr)", "starting_structure": "a calculated one from the Materials Project"}, "ground_state": {"method": "r²SCAN+U", "program": "our DFT code", "energy_above_hull_meV_per_atom": 0, "magnetic_order_without_4f_moments": "antiferromagnetic"}, "notes_on_the_results": {"notes": ["The field's k-mesh was a little too coarse. So HSE06's response is corrected by half of the change that PBEsol+U shows from that mesh to a converged one, since HSE06's electronic permittivity changed by about that share in our tests. Uncorrected, the mean electronic permittivity is 4.58. In our tests HSE06's electronic permittivity was 5% below the measured one in MnO, and 7 to 25% below PBEsol+U's in four oxides.", "Only a few kinds of bond are examined in naming a mode's motion, so it may also stretch others. The measured lines, matched by symmetry and order, are from Weber et al. (arXiv:1112.3618; at 300 K).", "The second strongest line, at 409 cm⁻¹, is 99% as strong as the strongest, so a small error could make them change places.", "The Born charges, as means over directions and each element's atoms, are 3.89 for Ho, 3.36 for Cr and −2.42 for O. A line's dipole needn't follow from the mean Born charges, since their principal values run from −3.30 to −1.65 for O.", "The remaining notes are on the crystal's structure and ground state.", "Learned potentials relaxed some other structures of this formula and put them higher, and DFT didn't calculate them, so one may still be lower."]}, "run_times": {"this_property": ["Our DFT code, r²SCAN+U finite-difference Γ-point phonons with their ground state (20 atoms, 54 k-points, spin-polarised): 10 min on 16 vCPUs (AMD EPYC).", "Our DFT code, r²SCAN+U single point with Berry-phase polarisation (20 atoms, 60 k-points, spin-polarised): 26 s on 4 vCPUs (AMD EPYC).", "Our DFT code, r²SCAN+U single point with Berry-phase polarisation, 17 runs (20 atoms, 60 k-points, spin-polarised): 15 to 34 s each on 16 vCPUs (AMD EPYC), summing to 5.5 min.", "Our DFT code, HSE06 single point (20 atoms, 18 k-points, spin-polarised): 1.9 min on 16 vCPUs (AMD EPYC).", "Our DFT code, HSE06 DFPT permittivity and Born charges with their ground state (20 atoms, 18 k-points, spin-polarised): 14 min on 16 vCPUs (AMD EPYC).", "Our DFT code, PBEsol+U single point (20 atoms, 54 k-points, spin-polarised): 24 s on 4 vCPUs (AMD EPYC).", "Our DFT code, PBEsol+U single point (20 atoms, 200 k-points, spin-polarised): 20 s on 16 vCPUs (AMD EPYC).", "Our DFT code, PBEsol+U single point with band energies, 2 runs (20 atoms, 200 k-points, spin-polarised): 27 s (bands at 56 k-points) and 29 s (bands at 101 k-points) on 16 vCPUs (AMD EPYC).", "Our DFT code, PBEsol+U DFPT permittivity and Born charges with their ground state, 2 runs (20 atoms, spin-polarised): 42 s (18 k-points) and 4.2 min (72 k-points, 288-point k-mesh for the field's response in a reduced basis) on 16 vCPUs (AMD EPYC).", "Together these used 10 vCPU-hours."]}}